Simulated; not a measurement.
{"formula": "K4BeBi2", "space_group": "R-3m", "property": "refractive index and optical absorption", "method": {"name": "r²SCAN+rVV10 by independent particles, moved to HSE06's gap, without excitons, local fields, phonons or spin–orbit coupling", "program": "dft", "known_error": "In our test on PbTe, whose gap spin–orbit coupling nearly closes, this method falsely made it a solar cell of 28% efficiency."}, "notes": ["If p, d or f levels of Bi form a band edge, spin–orbit coupling mixes them, which can brighten a weak or forbidden transition, though not one that parity forbids, and can shrink the spread between polarisations.", "The onsets share the error of HSE06's gap. In our tests on 56 compounds of Tl, Pb or Bi, HSE06 without spin–orbit coupling missed the measured gap by 0.5 eV on average, and was usually too wide.", "The remaining notes are on the crystal's structure and ground state.", "The ground state's two gaps alone don't show whether spin–orbit coupling has inverted the bands.", "Without spin–orbit coupling, the gap in r²SCAN+rVV10 of a compound of Pb, Bi or Po can be far wider than the real one, as it is in PbTe and Bi₂Te₃.", "With spin–orbit coupling a gap in r²SCAN+rVV10 is usually too narrow, unless the bands are inverted, so it needn't be nearer the real one than the gap without."], "caution": "Some of these results are doubtful; see the notes after them.", "values": {"refractive_index_at_long_wavelengths": 2.41, "electronic_permittivity": 5.82, "refractive_index_at_589_nm": 3.08, "refractive_index_at_589_nm_by_polarisation": {"across c": 2.64, "along c": 3.8}, "birefringence_at_long_wavelengths": 0.483, "birefringence_at_589_nm": 1.159, "abbe_number": null, "onset_of_direct_absorption_at_1_per_μm_eV": 1.82, "onset_above_band_gap_eV": 0.71, "onset_of_direct_absorption_at_10_per_μm_eV": 2.43, "direct_absorption_at_589_nm_per_μm": 4.5, "efficiency_of_an_ideal_solar_cell_0.5_μm_thick_by_direct_absorption_percent": 17.0}, "structure": {"cell": {"a": 5.975, "c": 28.169}, "sites": [["K", "6c", 0, 0, 0.2087], ["K", "6c", 0, 0, 0.3718], ["Be", "3a", 0, 0, 0], ["Bi", "6c", 0, 0, 0.0829]], "relaxed_in": "r²SCAN+rVV10", "starting_structure": "a guess, made by putting other elements into another crystal's structure, and relaxing or resizing it with learned potentials"}, "ground_state": {"method": "r²SCAN+rVV10", "program": "dft", "energy_above_hull_meV_per_atom": 42, "magnetic_order": "none"}, "notes_on_the_results": {"notes": ["Spin–orbit coupling takes much of HSE06's gap, so this spectrum, which lacks it, may be far from the real one.", "Every transition is moved up by 0.16 eV, which makes the least direct gap 1.11 eV, as in HSE06. That is also its band gap.", "The transition across r²SCAN+rVV10's least direct gap, at Γ, is forbidden or nearly so: its Kane energy 2|p|²/m is under 0.01 eV. The first transition at that point whose mean Kane energy is 1 eV or more lies 0.70 eV higher.", "Direct absorption that is under 1 per μm, but can still matter in a thick piece, begins at the least direct gap of 1.11 eV.", "Some polarisation reaches 1 per μm at 1.80 eV, and at 2.04 eV all of them do, a spread of 0.24 eV. By axis, it is first reached at 1.80 eV across c and 2.04 eV along c.", "Up to 8 eV, the mean ε₂, smoothed by 0.1 eV, has peaks of 12 at 3.1 eV and 1.4 at 7.4 eV.", "Light of 589 nm lies above the direct gap, so the index there is the real part of a complex one, which we haven't tested and which can change fast with the wavelength. The mean index rises by 0.9022 from 656 to 486 nm, for an Abbe number of 2.3, which doesn't count, since the crystal absorbs at or near those wavelengths.", "Sunlight (AM1.5G) offers 44.1 mA/cm² above the band gap of 1.11 eV, of which a film 500 nm thick on a mirror, with no reflection at its front, absorbs 23.2. With only the radiative loss of a perfect absorber with that gap, a film's efficiency would be 17.0%.", "Spin–orbit coupling, which is left out, narrows the least direct gap by 0.52 eV, and may move the onsets by as much. The absorption at 589 nm could then be much stronger. A solar cell's efficiency could be far from this one.", "Spin–orbit coupling may invert these bands, which would make this spectrum's edge false.", "The remaining notes are on the crystal's structure and ground state.", "Another structure of this formula, one built by analogy with a form of K₄ZnBi₂, in space group C222_1, lies 5 meV per atom below the crystal."]}, "run_times": {"this_property": ["HSE06 single point with band energies (7 atoms, 64 k-points, bands at 2 k-points): 28 s on 16 vCPUs (Intel Xeon).", "r²SCAN+rVV10 single point with independent-particle optics (7 atoms, 108 k-points, 83 bands, k·p interpolation between the k-points): 40 s on 4 vCPUs (Intel Xeon).", "r²SCAN+rVV10 single point with independent-particle optics (7 atoms, 108 k-points, 1 k-point for the optics, 14 empty bands): 25 s on 4 vCPUs (Intel Xeon).", "Together these used 12 vCPU-minutes."]}}